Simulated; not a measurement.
{"step": "Al(CH3)* → Al* + CH3*", "face": "RuAl(100)", "about": "Part of a network of reactions for the thermal atomic layer deposition of RuAl on itself. The slab was cut from the crystal at rev-vdW-DF2's lattice (a = 2.993 Å), and is 8.8 Å thick, with its lowest 57% of atoms held and Al outermost. In rev-vdW-DF2 it had the lowest surface energy of 8 endings of 5 low-index faces that aren't polar, each in its smallest cell, at chemical potentials midway between those of the film's equilibria with its two neighbouring solids. In rev-vdW-DF2's tests of this slab with Cl, CO and an adatom, a finer k-mesh than the energies' moved an energy of adsorption by up to 0.02 eV (0.9%), a wider cell (where the site was the same) by 0.02 eV (0.9%), and more held layers by 0.02 eV (1.2%), where the percentages are of those energies' mean size.", "method": "Plane-wave PAW DFT in our DFT code. rev-vdW-DF2 made the structures and vibrations, from starts that learned potentials proposed, and r²SCAN+rVV10, optB88-vdW and RPBE are single points on those structures. optB88-vdW is close kin to rev-vdW-DF2, so their agreement shows little, and RPBE has no dispersion, so it binds large fragments too weakly. A star marks what is adsorbed. Each fragment is alone in its cell on a clean face, where a film that grows is crowded and rough. Energies are electronic, with no zero-point energy unless they say so. The slab is Al48Ru36, with its lowest 48 atoms held, in a cell of 1.07 nm² by 25 Å, with a dipole correction. Its k-mesh is 2×2 shifted for structures and 3×3 for energies, which are extrapolated from a Gaussian smearing of 0.2 eV. Each energy had a search for lower electronic states. rev-vdW-DF2's also tested for a magnet, and the other methods have spin only where it found one. Wavenumbers are with the slab held still, so by the reduced mass the stretch of a bond to one of its atoms is too low, by up to about half where that atom is much the lighter. Reactants and products are each at their lowest found, and apart, from runs that aren't among those timed here. Atoms count as bonded within 1.22 times the sum of their covalent radii plus 0.1 Å, and hollows of different stacking aren't told apart.", "search": "The learned potential PET-MAD began 18 scans and 40 guesses with the bonds half made, and refined the lowest, which it also tried at 24 other places. Another learned potential climbed from 32 copies of the lowest tops. DFT tried 2 of the lowest paths, and a lower one may exist. Moves between sites and conformers are taken to be faster than the step. One calculator jumped between all these structures, which is the likely cause of any warning on its trajectory's energy.", "known_errors": ["Against 15 barriers of small molecules on Ru, Rh, Ir and NiAl, derived from measurements (three are those of functionals that match molecular beams, one of them RPBE), the mean absolute error was 0.41 eV (46% of the mean size) in rev-vdW-DF2, 0.50 (55%) in r²SCAN+rVV10, 0.35 (39%) in optB88-vdW and 0.16 (18%) in RPBE. On average rev-vdW-DF2 put the 7 from the gas 0.56 eV (77%) too low, the 5 splittings on the surface 0.29 eV (31%) too low and the 3 recombinations 0.28 eV (22%) too high. In rev-vdW-DF2, 29 differences between them of over 0.2 eV (0.87 on average) were 58% off, and 86% had the right sign. So rev-vdW-DF2 missed our pass mark (0.2 eV and 25%, with differences under 50% off and 85% right in sign). RPBE met it. Trends between faces are barely tested. No measured case had a halogen, a precursor or a large ligand, or was on Mo or a silicide.", "In all 26 whole reactions that were checked against tabulated enthalpies (of metal halides, carbonyls and RuO₄), all four methods put the way from the gaseous precursor to the film too far uphill, by a mean 1.6 to 1.9 eV a molecule (47% to 57% of the mean size). Their spread doesn't show this error, and how it's shared among the steps is unknown.", "A random 162 steps were searched again on PET-MAD alone, about three times as hard and from another seed. In rev-vdW-DF2 its top was over 0.1 eV lower (about 14% of a typical barrier) in 24, and that much higher in 11. Only 10 of the lower ones were converged saddles that lead to the products, and those were at most 0.5 eV lower.", "As a test of the program alone, VASP made r²SCAN+rVV10 single points on the same structures for 1099 steps of smaller fragments without spin. Its barriers differed from our DFT code's by a mean 0.004 eV (0.6% of their mean size), and by at most 0.03."], "outcome": "The top is a saddle that was converged on DFT's forces, with a negative curvature along its mode. DFT relaxations from its two sides gave the structures before and after it. Those could stop at 0.05 eV/Å, so either may be a shelf and no true minimum.", "top_above_the_reactants_eV": {"rev-vdW-DF2": 0.18, "r²SCAN+rVV10": 0.4, "optB88-vdW": 0.11, "RPBE": 0.21, "range": "0.29 eV, 129% of their mean size (0.29 eV without RPBE)"}, "reaction_energy_eV": {"rev-vdW-DF2": -0.21, "r²SCAN+rVV10": -0.04, "optB88-vdW": -0.28, "RPBE": -0.32, "range": "0.28 eV, 132% of their mean size (0.24 eV without RPBE)", "signs": "agree"}, "rates": {"about": "By transition-state theory, at kT/h over the highest in free energy of the top and the two sides, with no tunnelling, diffusion or count of equivalent paths. Where two fragments meet, a constant is per site, and is to be multiplied by both coverages. The adsorbate's atoms vibrate harmonically on a rigid slab, with imaginary modes and those under 50 cm⁻¹ raised to that, which understates the entropy of what is loosely bound.", "°C": [200, 300, 400], "forward": {"rev-vdW-DF2_zero_point_change_to_the_top_eV": -0.01, "rev-vdW-DF2_prefactor_over_the_top_at_300_°C_per_s": "3.6e+12", "log10_rate_constant_per_s": {"rev-vdW-DF2": [10.7, 11.0, 11.3], "r²SCAN+rVV10": [8.4, 9.1, 9.6], "optB88-vdW": [11.5, 11.7, 11.8], "RPBE": [10.4, 10.8, 11.1], "range": [3.1, 2.6, 2.2], "range_without_RPBE": [3.1, 2.6, 2.2]}}, "backward": {"rev-vdW-DF2_zero_point_change_to_the_top_eV": -0.01, "rev-vdW-DF2_prefactor_over_the_top_at_300_°C_per_s": "1.3e+12", "log10_rate_constant_per_s": {"rev-vdW-DF2": [8.1, 8.8, 9.3], "r²SCAN+rVV10": [7.6, 8.4, 8.9], "optB88-vdW": [8.1, 8.8, 9.3], "RPBE": [6.6, 7.6, 8.2], "range": [1.5, 1.2, 1.1], "range_without_RPBE": [0.5, 0.4, 0.4]}}}, "in_rev-vdW-DF2": {"apart": {"Al(CH3)*": "Al to 4 Al and 1 Ru; C to 1 Al", "Al*": "Al to 4 Al", "CH3*": "C to 1 Al"}, "along_the_path": {"before": {"eV_against_the_top_on_the_structures_mesh": -0.19, "parting_Al1–C2_Å": 2.15, "bonded": "Al to 4 Al and 1 Ru; C to 1 Al"}, "top": {"eV_against_the_top_on_the_structures_mesh": 0.0, "parting_Al1–C2_Å": 2.97, "bonded": "Al to 2 Al; C to 1 Al"}, "after": {"eV_against_the_top_on_the_structures_mesh": -0.38, "parting_Al1–C2_Å": 4.75, "bonded": "Al to 4 Al; C to 1 Al"}}, "at_the_top": {"bonds_to_the_slab_Å": {"Al1–Al(s)": [2.59, 2.65], "C2–Al(s)": [2.04]}, "own_bonds_Å": {"C2–H3": 1.1, "C2–H4": 1.11, "C2–H5": 1.11}, "bader_charge_e": -0.83, "bader_charges_e": {"Al1": -0.02, "C2": -0.71, "H3": -0.02, "H4": -0.05, "H5": -0.03}, "work_function_eV": {"clean": 3.36, "with_it": 3.91}, "largest_move_of_a_slab_atom_Å": 0.33, "wavenumbers_cm-1": "45i 111 122 142 170 205 428 550 612 1173 1379 1388 2867 2912 2977", "structure_Å": "Al1 0.00 0.00 2.05; C2 -0.17 -2.95 2.35; H3 0.80 -2.89 2.86; H4 -0.88 -2.31 2.91; H5 -0.56 -3.98 2.51; Al(s) -1.00 1.44 0.07; Al(s) 1.67 -0.29 0.10; Al(s) -0.08 -2.73 0.32"}}, "run_times": ["a search for a fragment's poses with the learned potential PET-MAD (89 atoms): 136 s on 16 vCPUs (AMD EPYC).", "a search for a step's saddles with the learned potential PET-MAD (89 atoms): 683 s on 16 vCPUs (AMD EPYC).", "rev-vdW-DF2 search for a saddle and its ends in our DFT code, with the learned potential PET-MAD choosing the steps, 2 runs (89 atoms): 446 to 488 s each on 16 vCPUs (AMD EPYC).", "rev-vdW-DF2 relaxation of a slab in our DFT code (84 atoms): 28 s on 16 vCPUs (AMD EPYC).", "rev-vdW-DF2 single point on a slab in our DFT code, with a search for lower electronic states, 3 runs (84 to 89 atoms): 19 to 378 s each on 16 vCPUs (AMD EPYC).", "r²SCAN+rVV10 single point on a slab in our DFT code, with a search for lower electronic states, 2 runs (84 to 89 atoms): 89 to 208 s each on 16 vCPUs (AMD EPYC).", "optB88-vdW single point on a slab in our DFT code, with a search for lower electronic states, 2 runs (84 to 89 atoms): 42 to 56 s each on 16 vCPUs (AMD EPYC).", "RPBE single point on a slab in our DFT code, with a search for lower electronic states, 2 runs (84 to 89 atoms): 21 to 50 s each on 16 vCPUs (AMD EPYC).", "searches for saddles and their ends with a learned potential, and not DFT (89 atoms): 19 s on one shared H100.", "rev-vdW-DF2 force constants of an adsorbate by finite differences in our DFT code (89 atoms): 441 s on 16 vCPUs (AMD EPYC)."]}